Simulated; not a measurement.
{"formula": "CaZrGeO5", "space_group": "P-1", "property": "surface energy and band edges", "of": {"face": "(1 1 0)", "termination": "2 O, with O at 0.27 Å beneath it as cut"}, "method": {"name": "r²SCAN on a slab, with HSE06 for the band edges that are marked so", "program": "dft", "known_error": "In our tests on ten faces, ionisation energies were on average 0.4 eV off in HSE06 and 0.8 in r²SCAN, and up to 1.1 and 1.7 too low (MgO), and seven faces' affinities 0.3 and 0.4 eV off on average, and up to 0.9 and 1.2; the surface energy is untested."}, "notes": ["The band edges are the crystal's own, and leave out the face's states in the gap.", "The cut breaks 5.9 Ca–O (2.42 to 2.46 Å) and 5.9 Zr–O (2.10 to 2.14 Å) bonds per nm², for the two new faces together.", "The slab is bare and stoichiometric. A learned potential (PET-OMat) chose its cut and starting positions, from which r²SCAN relaxed it, with its middle held. A reconstruction may have been missed.", "The remaining notes are on the crystal's structure and ground state.", "The gap in r²SCAN is typically 20 to 30% too narrow, by our tests."], "values": {"surface_energy_J_per_m2": 0.88, "ionisation_energy_eV": 7.34, "electron_affinity_eV": 2.81, "ionisation_energy_hse06_eV": 8.13, "electron_affinity_hse06_eV": 2.46, "gap_at_face_eV": 3.95, "filled_surface_states_above_valence_top_eV": 0.58, "tensile_surface_stress_averaged_over_directions_N_per_m": 1.7, "outer_atoms_move_out_from_slab_middle_A": {"O": {"least": -0.19, "greatest": -0.06}}}, "structure": {"cell": {"a": 5.579, "b": 5.79, "c": 7.469, "alpha": 104.42, "beta": 101.78, "gamma": 107.29}, "sites": [["Ca", "2i", 0.3462, 0.6811, 0.2052], ["Zr", "1a", 0, 0, 0], ["Zr", "1b", 0, 0, 0.5], ["Ge", "2i", 0.3148, 0.6747, 0.7508], ["O", "2i", 0.0734, 0.6627, 0.8728], ["O", "2i", 0.1028, 0.9303, 0.2509], ["O", "2i", 0.2829, 0.3748, 0.6045], ["O", "2i", 0.3112, 0.891, 0.6251], ["O", "2i", 0.3975, 0.2459, 0.0567]], "relaxed_in": "r²SCAN", "starting_structure": "a calculated one from the Materials Project", "slab": {"atoms": 96, "thickness_A": 18.7, "surface_cell": {"a": 7.47, "b": 9.16, "gamma": 88.1}}}, "ground_state": {"method": "r²SCAN", "program": "dft", "energy_above_hull_meV_per_atom": 10, "magnetic_order": "none"}, "run_times": {"this_property": ["The learned potential PET-OMat, first guess at the structure, which DFT may not use (16 atoms): 10 s on 4 vCPUs (AMD EPYC).", "The learned potential PET-OMat, screening and relaxations of candidate slabs, 3 runs (at most 128 atoms): from 2.5 min (1 face) to 14 min (18 faces) on 16 vCPUs, summing to 20 min.", "r²SCAN relaxation in a fixed cell, 10 runs (cell with vacuum): from 25 s (64 atoms, 6 k-points, 6 steps) to 2.2 min (64 atoms, 9 k-points, 13 steps) on 16 vCPUs (Intel Xeon), summing to 9.5 min.", "r²SCAN single point, 4 runs: from 10 s (16 atoms, 72 k-points) to 70 s (64 atoms, 9 k-points, cell with vacuum) on 4 vCPUs, summing to 1.9 min.", "r²SCAN single point, 14 runs (cell with vacuum): from 14 s (64 atoms, 4 k-points) to 76 s (96 atoms, 8 k-points) on 16 vCPUs (Intel Xeon), summing to 9.0 min.", "r²SCAN single point with band energies, 5 runs (cell with vacuum): from 93 s (64 atoms, 12 k-points, bands at 29 k-points) to 3.5 min (96 atoms, 8 k-points, bands at 22 k-points) on 16 vCPUs (Intel Xeon), summing to 13 min.", "r²SCAN single point with band energies, 2 runs (16 atoms, bands at 1 k-point): 10 s (36 k-points) and 12 s (45 k-points) on 4 vCPUs (Intel Xeon).", "HSE06 single point with band energies (16 atoms, 36 k-points, bands at 2 k-points): 23 s on 16 vCPUs (Intel Xeon).", "HSE06 single point, 4 runs (cell with vacuum): from 93 s (48 atoms, 6 k-points) to 3.5 min (64 atoms, 6 k-points) on 16 vCPUs (Intel Xeon), summing to 11 min.", "Together these used 17 vCPU-hours.", "These runs were for 5 cuts of its faces together."]}}